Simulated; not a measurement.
{"formula": "Er5Au2Sb", "space_group": "I4/mcm", "property": "Mössbauer parameters", "of": {"nucleus": "121Sb"}, "method": {"name": "r²SCAN", "program": "our DFT code", "known_error": "In our tests its isomer shifts missed 16 measured ones by 0.5 mm/s on average, and its quadrupole couplings missed 83 measured ones of various elements, three of them Sb's, by 10% in the median."}, "notes": ["The parameters are for atoms at rest. Velocities are for the γ ray of 37.13 keV. The coupling is eQVzz, for the ground level's tabulated quadrupole moment Q of −543 mb (Stone, IAEA, INDC(NDS)-0833, 2021).", "The isomer shift is against InSb, from the density at the nucleus by a straight line that is fitted to the measured shifts of 16 sites. In our tests that line put InSb itself at +0.47 mm/s, and not at zero. How well it ranks similar crystals hasn't been tested. Any hyperfine field from the 4f moments of Er is left out.", "Spin–orbit coupling is left out, which can move the gradients at and beside Au and Sb. In our tests it moved some heavy elements' by next to nothing, and Bi's in Bi₂Se₃ by over half.", "The remaining notes are on the crystal's structure and ground state.", "Er is calculated as trivalent, with its 4f electrons held in the core, so their moment and levels are left out. Its PAW file is pslibrary's, regenerated with an added f projector that was set by agreement with VASP.", "The ground state's values with spin–orbit coupling are our DFT code's without it, plus the changes that VASP finds in r²SCAN, since our DFT code can't add it with our PAW files that hold 4f electrons in the core."], "structure": {"cell": {"a": 7.963, "c": 12.822}, "sites": [["Er", "4c", 0, 0, 0], ["Er", "16l", 0.1553, 0.6553, 0.1419], ["Au", "8h", 0.3624, 0.8624, 0], ["Sb", "4a", 0, 0, 0.25]], "relaxed_in": "r²SCAN", "starting_structure": "a calculated one from the Materials Project"}, "values": {"sites": {"Sb": {"isomer_shift_mm_per_s": 1.74, "quadrupole_coupling_mm_per_s": 2.48, "Vzz_1e21_V_per_m2": -5.65, "asymmetry": 0, "Vzz_axis": "along c (towards a neighbouring Er)"}}}, "ground_state": {"method": "r²SCAN", "program": "our DFT code", "energy_above_hull_meV_per_atom": 10, "magnetic_order_without_4f_moments": "none"}, "notes_on_the_results": {"notes": ["By Löwdin's projections, Sb's valence shell holds 1.51 s and 3.92 p electrons, of which the p orbital along the axis of Vzz holds 1.32 electrons, and the two across it 1.30 each on average. These counts move charge from anions to cations, so they compare only between sites with like neighbours, and to about 0.03 electron. In our tests an imbalance of under 0.2 electron followed the gradient poorly. In a few test crystals an s electron was worth about −19 mm/s of shift, and a p electron +1."]}, "run_times": {"this_property": ["Our DFT code, r²SCAN single point with electric field gradients (16 atoms, 8×8×8 k-mesh): 22 s on 16 vCPUs (AMD EPYC).", "Our DFT code, r²SCAN single point with electric field gradients (16 atoms, 245 k-points): 24 s on 4 vCPUs (AMD EPYC).", "Our DFT code, r²SCAN single point (16 atoms, 245 k-points): 38 s on 4 vCPUs (AMD EPYC).", "Together these used 10 vCPU-minutes."]}}